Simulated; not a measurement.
{"material": "amorphous Ti₀.₉Ca₀.₁O₁.₉ on GaN", "family": "amorphous insulators on GaN and silicon carbide", "design": {"channel": "GaN", "host": "Ti", "guest": "Ca", "share": 0.1, "nitrogen": 0}, "what": "one cell of amorphous Ti₀.₉Ca₀.₁O₁.₉", "formula": "Ca4Ti33O70", "method": "Quenched from the melt with the learned potential PET-MAD, which also gave the vibrations, and relaxed with its cell in r²SCAN (our DFT code). The gap with vibrations is from one snapshot, so its difference from the gap at rest is noisy. A gap is at Γ. It passes over one filled level for every 20 anions, and up to as many empty ones that are spread over fewer than ten atoms. Our DFT code is version 0.2.0, and VASP is version 6.6.1, in our patched build r10. PET-MAD gives forces in two ways, as the gradient of its energy and by a quicker direct prediction, which needn't agree with it. This cell was quenched with the gradient, and the glasses in the method's own check against measurements with the direct forces. The optical permittivity is from r²SCAN in VASP.", "check_against_measurements": {"summary": "Barriers for holes were compared with 18 photoemission values from three groups, mostly of simple oxides on GaN. A change of insulator within one group's values was 0.63 eV off, against 1.03 eV for predicting no change, but among the metal oxides alone it was hardly better than predicting no change. Barriers for electrons failed the same check (1.6 eV off, no better than no change), and oxynitrides, the interface's own dipole and the other properties are unchecked.", "properties": {"barrier for holes": {"bar": "missed, with an error in a change of 0.63 eV, where 0.5 was allowed and predicting no change gives 1.03", "least_change_taken_as_resolved": "0.65 eV"}}, "failed": {"barrier for electrons": "an error in a change of 1.63 eV, against a bar of 0.50 and 1.60 for predicting no change"}}, "known_limit": "Against 12 measured cases on GaN and SiC, ten of this method's conduction edges were within about 0.8 eV, as often high as low. MgO's was about 3 eV too low, and that of an oxide of Al and Ti 1.5 eV too high. So a change in the barrier for electrons between insulators was no better than predicting none.", "caveats": ["By our own rule, a cell is partly crystallised if its cations' strongest Bragg peak is over half a perfect crystal's. Glassy ones have 0.15 to 0.4 of it, and some lie between.", "The hybrid's gaps of these glasses can miss those of real films by about 2 eV either way. Silica's is 9.9 eV against a measured 8.9 (Afanas'ev and Stesmans, 2000), and MgO's barriers on GaN are 2.3 eV for holes and 0.1 for electrons, against a measured 1.2 and 2.8 (Supardan and colleagues, 2019)."], "quench_ps": 14.1, "partly_crystallised": false, "density_g_cm3": 3.38, "optical_permittivity_zz": 4.698, "gap_ev": {"r2scan": 3.258, "hse06": 4.439, "dielectric_dependent_pbe0": 4.849, "dielectric_dependent_pbe0_with_vibrations": 4.615}, "cations": {"Ca": {"anions_around": 7.0, "median_bond_angstrom": 2.392}, "Ti": {"anions_around": 5.364, "median_bond_angstrom": 1.915}}, "largest_force_left_ev_angstrom": 0.023, "structure_from_learned_potential": {"lattice_angstrom": [[11.268, 0.0, 0.0], [0.0, 11.268, 0.0], [0.0, 0.0, 11.268]], "sites_fractional": [["Ti", 0.9742, 0.5071, 0.6416], ["Ti", 0.3944, 0.4374, 0.5901], ["Ca", 0.0551, 0.8676, 0.1897], ["O", 0.6036, 0.8696, 0.1361], ["O", 0.1368, 0.0559, 0.2338], ["Ti", 0.2642, 0.8775, 0.6473], ["O", 0.3907, 0.8402, 0.9802], ["Ti", 0.247, 0.3791, 0.0623], ["O", 0.2295, 0.1208, 0.4479], ["O", 0.1576, 0.4061, 0.9245], ["O", 0.0221, 0.223, 0.3154], ["Ti", 0.5279, 0.7659, 0.0193], ["O", 0.9526, 0.3369, 0.6331], ["Ti", 0.3721, 0.6145, 0.8076], ["O", 0.2702, 0.6374, 0.9315], ["O", 0.0929, 0.8751, 0.6173], ["O", 0.8637, 0.5205, 0.0177], ["O", 0.0444, 0.3551, 0.1416], ["O", 0.8495, 0.9418, 0.2163], ["Ti", 0.2138, 0.1608, 0.6044], ["O", 0.3618, 0.4598, 0.4321], ["Ti", 0.277, 0.677, 0.132], ["O", 0.5038, 0.6303, 0.8913], ["O", 0.1301, 0.4739, 0.6927], ["O", 0.2419, 0.8183, 0.4852], ["Ti", 0.7243, 0.2225, 0.3746], ["Ti", 0.9702, 0.3938, 0.2785], ["Ti", 0.8131, 0.6246, 0.3985], ["O", 0.8534, 0.7642, 0.0811], ["Ca", 0.3319, 0.0176, 0.1507], ["Ti", 0.8033, 0.4379, 0.8828], ["O", 0.6664, 0.8222, 0.9284], ["O", 0.204, 0.5242, 0.1433], ["O", 0.2809, 0.306, 0.6118], ["O", 0.8555, 0.871, 0.7395], ["O", 0.8273, 0.1368, 0.7338], ["Ti", 0.0772, 0.0943, 0.3979], ["O", 0.1431, 0.747, 0.0545], ["O", 0.8499, 0.0992, 0.4496], ["Ti", 0.4909, 0.0089, 0.6275], ["Ti", 0.4705, 0.2955, 0.2367], ["O", 0.3273, 0.0435, 0.6505], ["O", 0.3874, 0.4106, 0.0055], ["O", 0.011, 0.9403, 0.3972], ["Ti", 0.6985, 0.8663, 0.7753], ["Ti", 0.0801, 0.1877, 0.1499], ["O", 0.6438, 0.756, 0.6757], ["Ti", 0.2431, 0.4789, 0.3167], ["O", 0.9999, 0.13, 0.0229], ["O", 0.485, 0.739, 0.411], ["Ti", 0.3413, 0.8016, 0.3586], ["O", 0.6483, 0.4196, 0.9401], ["O", 0.1925, 0.9475, 0.7995], ["O", 0.8999, 0.5497, 0.2673], ["O", 0.0656, 0.766, 0.8488], ["Ti", 0.5746, 0.9873, 0.3605], ["Ti", 0.5393, 0.4965, 0.0199], ["O", 0.5501, 0.0752, 0.4968], ["O", 0.2136, 0.2029, 0.0493], ["O", 0.0985, 0.4447, 0.3725], ["O", 0.313, 0.6337, 0.2994], ["O", 0.0881, 0.7206, 0.3266], ["O", 0.4311, 0.6061, 0.6305], ["Ti", 0.8871, 0.1986, 0.5995], ["O", 0.3536, 0.452, 0.7683], ["Ti", 0.752, 0.8995, 0.0799], ["Ti", 0.0528, 0.7702, 0.465], ["O", 0.999, 0.0363, 0.8366], ["O", 0.3026, 0.3437, 0.234], ["O", 0.4419, 0.6518, 0.1131], ["O", 0.8451, 0.5052, 0.5146], ["O", 0.6017, 0.9947, 0.7412], ["Ti", 0.209, 0.3685, 0.7747], ["O", 0.7474, 0.2798, 0.5337], ["Ti", 0.5417, 0.7019, 0.561], ["Ca", 0.5258, 0.5779, 0.3029], ["O", 0.9214, 0.534, 0.791], ["Ti", 0.6968, 0.4344, 0.5793], ["O", 0.1826, 0.1972, 0.788], ["Ti", 0.8347, 0.9455, 0.3769], ["O", 0.0283, 0.6423, 0.5641], ["O", 0.4191, 0.9475, 0.3269], ["O", 0.7767, 0.0272, 0.9772], ["O", 0.1905, 0.9662, 0.0088], ["Ti", 0.7968, 0.6215, 0.1305], ["O", 0.8191, 0.3217, 0.2963], ["O", 0.4431, 0.8599, 0.6007], ["Ti", 0.1394, 0.0865, 0.9136], ["O", 0.6415, 0.584, 0.4936], ["O", 0.5758, 0.2885, 0.3605], ["O", 0.6845, 0.889, 0.4213], ["O", 0.4681, 0.1634, 0.165], ["O", 0.8748, 0.7717, 0.4308], ["O", 0.6501, 0.6226, 0.0632], ["O", 0.8582, 0.2918, 0.909], ["Ca", 0.0526, 0.585, 0.9466], ["O", 0.5351, 0.3811, 0.5897], ["O", 0.7257, 0.4481, 0.7272], ["Ti", 0.2216, 0.8169, 0.917], ["O", 0.6816, 0.0829, 0.2897], ["O", 0.5469, 0.4266, 0.1689], ["O", 0.2982, 0.7619, 0.7546], ["Ti", 0.0155, 0.8855, 0.7591], ["O", 0.0506, 0.1348, 0.5708], ["O", 0.7105, 0.6533, 0.2804], ["Ti", 0.868, 0.1301, 0.8938], ["O", 0.2751, 0.8277, 0.2098]]}, "structure_after_r2scan": {"lattice_angstrom": [[11.096, -0.328, 0.104], [-0.328, 11.192, 0.18], [0.104, 0.18, 11.328]], "sites_fractional": [["Ti", 0.9742, 0.5093, 0.6408], ["Ti", 0.3923, 0.4513, 0.5785], ["Ca", 0.0474, 0.8681, 0.1752], ["O", 0.6012, 0.8554, 0.1323], ["O", 0.1392, 0.0515, 0.2399], ["Ti", 0.2774, 0.8908, 0.6437], ["O", 0.3973, 0.8354, 0.967], ["Ti", 0.2435, 0.376, 0.0558], ["O", 0.2364, 0.1204, 0.4568], ["O", 0.1533, 0.4016, 0.9211], ["O", 0.0215, 0.2152, 0.3189], ["Ti", 0.5339, 0.7628, 0.0091], ["O", 0.9543, 0.3408, 0.6328], ["Ti", 0.3779, 0.6224, 0.7959], ["O", 0.2686, 0.6375, 0.9165], ["O", 0.1005, 0.8971, 0.6157], ["O", 0.8659, 0.5196, 0.0136], ["O", 0.0318, 0.3428, 0.1386], ["O", 0.8432, 0.9406, 0.2254], ["Ti", 0.2116, 0.1669, 0.609], ["O", 0.3664, 0.4585, 0.4174], ["Ti", 0.2821, 0.6762, 0.1225], ["O", 0.5079, 0.6268, 0.8838], ["O", 0.1313, 0.494, 0.6962], ["O", 0.2504, 0.807, 0.5079], ["Ti", 0.7018, 0.1942, 0.3916], ["Ti", 0.9576, 0.3791, 0.2761], ["Ti", 0.8146, 0.6181, 0.3893], ["O", 0.8644, 0.7702, 0.0828], ["Ca", 0.3383, 0.0256, 0.1512], ["Ti", 0.8023, 0.4331, 0.8841], ["O", 0.6797, 0.8226, 0.9263], ["O", 0.2053, 0.516, 0.1386], ["O", 0.264, 0.3216, 0.6038], ["O", 0.8604, 0.8675, 0.7265], ["O", 0.8323, 0.134, 0.7415], ["Ti", 0.0843, 0.0933, 0.4012], ["O", 0.1466, 0.7403, 0.0532], ["O", 0.8281, 0.0871, 0.4683], ["Ti", 0.5049, 0.0347, 0.6428], ["Ti", 0.464, 0.2965, 0.238], ["O", 0.3391, 0.0623, 0.657], ["O", 0.3874, 0.4083, 0.9972], ["O", 0.9945, 0.9489, 0.4169], ["Ti", 0.7023, 0.8647, 0.7716], ["Ti", 0.0779, 0.181, 0.1538], ["O", 0.6309, 0.7501, 0.687], ["Ti", 0.2393, 0.4683, 0.3081], ["O", 0.998, 0.1146, 0.0324], ["O", 0.4789, 0.7633, 0.4006], ["Ti", 0.3144, 0.7984, 0.3503], ["O", 0.6466, 0.4107, 0.9461], ["O", 0.1987, 0.9558, 0.8023], ["O", 0.8972, 0.5391, 0.2613], ["O", 0.0698, 0.7663, 0.8439], ["Ti", 0.5443, 0.9501, 0.4074], ["Ti", 0.5395, 0.4943, 0.018], ["O", 0.5714, 0.0882, 0.5075], ["O", 0.2117, 0.1994, 0.0454], ["O", 0.0913, 0.4395, 0.3668], ["O", 0.3043, 0.6323, 0.2926], ["O", 0.1311, 0.7763, 0.3337], ["O", 0.432, 0.6174, 0.6133], ["Ti", 0.8836, 0.1968, 0.6021], ["O", 0.3536, 0.4571, 0.76], ["Ti", 0.7547, 0.8989, 0.0901], ["Ti", 0.061, 0.7922, 0.4772], ["O", 0.9969, 0.0286, 0.8476], ["O", 0.2896, 0.3306, 0.2296], ["O", 0.4436, 0.6414, 0.1015], ["O", 0.8431, 0.5057, 0.5149], ["O", 0.6117, 0.9964, 0.7526], ["Ti", 0.2034, 0.3762, 0.7691], ["O", 0.7411, 0.2743, 0.5395], ["Ti", 0.5627, 0.7169, 0.5453], ["Ca", 0.5185, 0.5952, 0.2953], ["O", 0.918, 0.5358, 0.7872], ["Ti", 0.6947, 0.4268, 0.5809], ["O", 0.181, 0.1996, 0.7875], ["Ti", 0.8157, 0.9393, 0.3891], ["O", 0.0288, 0.6546, 0.5597], ["O", 0.3949, 0.9595, 0.3439], ["O", 0.7673, 0.0349, 0.9913], ["O", 0.1952, 0.9625, 0.012], ["Ti", 0.801, 0.6202, 0.1236], ["O", 0.8105, 0.295, 0.3052], ["O", 0.4607, 0.8915, 0.5844], ["Ti", 0.1428, 0.0838, 0.9167], ["O", 0.6445, 0.5921, 0.4863], ["O", 0.5647, 0.2691, 0.3605], ["O", 0.6779, 0.8581, 0.4652], ["O", 0.4718, 0.1797, 0.1487], ["O", 0.8837, 0.7637, 0.4135], ["O", 0.6567, 0.6236, 0.0515], ["O", 0.8649, 0.2912, 0.9134], ["Ca", 0.0575, 0.5815, 0.9361], ["O", 0.5264, 0.383, 0.5846], ["O", 0.7225, 0.4309, 0.7282], ["Ti", 0.2288, 0.8213, 0.9123], ["O", 0.664, 0.0366, 0.3194], ["O", 0.5414, 0.4357, 0.1751], ["O", 0.3158, 0.7789, 0.7506], ["Ti", 0.0196, 0.8896, 0.7596], ["O", 0.047, 0.1414, 0.5695], ["O", 0.7139, 0.6518, 0.2693], ["Ti", 0.8703, 0.1296, 0.9026], ["O", 0.3093, 0.8272, 0.1889]]}, "run_times": ["r²SCAN and HSE06 on the channel's crystal in our DFT code (4 atoms): 11 s on 16 vCPUs (Intel Xeon).", "melt and quench of the insulator on the channel with PET-MAD, 10 runs (287 atoms): 1,204 to 1,695 s each on 16 vCPUs (AMD EPYC).", "r²SCAN relaxation of the stack in our DFT code, 10 runs (377 atoms): 394 to 1,107 s each on 16 vCPUs (Intel Xeon).", "melt, quench and vibrations of the glass with PET-MAD, on its energy's gradient, 6 runs (107 atoms): 3,838 to 4,929 s each on 4 vCPUs (AMD EPYC).", "r²SCAN relaxation of the glass in our DFT code, 6 runs (107 atoms): 153 to 677 s each on 16 vCPUs (AMD EPYC, Intel Xeon).", "levels of the glass in our DFT code, once with HSE06 and twice with dielectric-dependent PBE0, 6 runs (107 atoms): 368 to 1,135 s each on 16 vCPUs (AMD EPYC, Intel Xeon)."]}